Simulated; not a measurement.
{"formula": "BaMoF5", "space_group": "C2/c", "property": "magnetic ground state among collinear orders", "method": {"name": "r²SCAN+U (U = 2.7 eV on Mo)", "program": "dft", "known_error": "On oxides and halides with a U in our tests, it told rightly whether a magnet has a net moment or is an antiferromagnet in 158 of 184, missed measured ordered moments by 0.3 μB on average, and gave an order to 10 of 11 that really have none. Its competing phases and elements may have used one too. Put on one zero, their energies agreed within 0.13 meV per atom in nine of ten, but about one magnetic run in fifty ended in another state."}, "notes": ["The moments are spins alone, and a site's is that within a sphere whose radius is about 0.4 of its atom's shortest bond. That holds only a third to three quarters of a 4d or 5d ion's spin.", "A label such as F3 counts that element's sites, in the structure's order.", "The gap in r²SCAN+U may be too narrow, but a U on Mo or W can also open a gap in a crystal that is really a metal."], "caution": "Some of these results are doubtful; see the notes after them.", "structure": {"cell": {"a": 10.001, "b": 7.269, "c": 8.281, "beta": 114.44}, "sites": [["Ba", "4e", 0, 0.4558, 0.25], ["Mo", "4a", 0, 0, 0], ["F", "4e", 0, 0.067, 0.25], ["F", "8f", 0.0095, 0.2823, 0.9725], ["F", "8f", 0.2225, 0.019, 0.6128]], "relaxed_in": "r²SCAN+U (U = 2.7 eV on Mo)", "starting_structure": "a calculated one from the Alexandria database"}, "values": {"magnetic_order": "antiferromagnetic", "kind_of_order_is_decided_in_this_method": true, "net_moment_μB_per_formula_unit": 0.0, "site_moments_μB": {"Mo": [1.71, -1.71], "F3": [0.04, -0.04]}, "list_of_orders": [{"order": "the ground state's order (spins opposed in all of the Mo–Mo pairs at 4.14 Å, half at 6.18 Å and none at 7.27 Å)", "energy_meV_per_magnetic_atom": -5.2}, {"order": "spins opposed in all of the Mo–Mo pairs at 4.14 Å, half at 6.18 Å and all at 7.27 Å", "energy_meV_per_magnetic_atom": -5.1}, {"order": "spins opposed in half of the Mo–Mo pairs at 4.14 Å, 1/4 at 6.18 Å and none at 7.27 Å", "energy_meV_per_magnetic_atom": -2.5}, {"order": "spins opposed in half of the Mo–Mo pairs at 4.14 Å, 3/4 at 6.18 Å and none at 7.27 Å", "energy_meV_per_magnetic_atom": -2.4}, {"order": "parallel spins", "energy_meV_per_magnetic_atom": 0}]}, "ground_state": {"method": "r²SCAN+U", "program": "dft", "energy_above_hull_meV_per_atom": 45}, "notes_on_the_results": {"notes": ["By their coarse meshes of k-points, the list's energies can be several meV off.", "The crystal lies 45 meV per atom above another structure of this formula, one built by analogy with a form of BaCrF₅, in space group P2_12_12_1.", "Spins are opposed in all of the Mo–Mo pairs at 4.14 Å. The spins form alternating (001) layers, 3.8 Å apart. The pairs that F bridges at over 140° are Mo–F–Mo at 4.14 Å (154°), all opposed.", "This is the lowest state found from nine collinear starts. The list's distances and energies, per Mo, are from rougher runs with fewer k-points, on the structure relaxed from parallel spins. With the full k-points, and relaxed only where that promised a gain, this state lies 5.1 meV per Mo below parallel spins. Relaxing this order promised next to no gain, so its structure is the one to which the parallel start relaxed. The list leaves out further states, from +0.1 up."]}}